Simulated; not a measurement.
{"step": "CpH* → (Cp)* + H*", "abbreviations": {"CpH": "cyclopentadiene, C5H6", "Cp": "cyclopentadienyl, C5H5"}, "face": "NiAl(100)", "about": "Part of a network of reactions for the thermal atomic layer deposition of NiAl on itself. The slab was cut from the crystal at rev-vdW-DF2's lattice (a = 2.881 Å), and is 8.6 Å thick, with its lowest 57% of atoms held and Al outermost. In rev-vdW-DF2 its surface energy is 26% above that of the lowest face that was tried, (110), at chemical potentials midway between those of the film's equilibria with its two neighbouring solids. In rev-vdW-DF2's tests of this slab with Cl, CO and an adatom, a finer k-mesh than the energies' moved an energy of adsorption by up to 0.02 eV (1.4%), a wider cell (where the site was the same) by 0.007 eV (0.4%), and more held layers by 0.03 eV (1.9%), where the percentages are of those energies' mean size.", "method": "Plane-wave PAW DFT in our DFT code. rev-vdW-DF2 made the structures and vibrations, from starts that learned potentials proposed, and r²SCAN+rVV10, optB88-vdW and RPBE are single points on those structures. optB88-vdW is close kin to rev-vdW-DF2, so their agreement shows little, and RPBE has no dispersion, so it binds large fragments too weakly. A star marks what is adsorbed. Each fragment is alone in its cell on a clean face, where a film that grows is crowded and rough. Energies are electronic, with no zero-point energy unless they say so. The slab is Al48Ni36, with its lowest 48 atoms held, in a cell of 1.00 nm² by 25 Å, with a dipole correction. Its k-mesh is 2×2 shifted for structures and 3×3 shifted for energies, which are extrapolated from a Gaussian smearing of 0.2 eV. Each energy had a search for lower electronic states. rev-vdW-DF2's also tested for a magnet, and the other methods have spin only where it found one. Wavenumbers are with the slab held still, so by the reduced mass the stretch of a bond to one of its atoms is too low, by up to about half where that atom is much the lighter. Reactants and products are each at their lowest found, and apart, from runs that aren't among those timed here. Free molecules and solids were relaxed in rev-vdW-DF2 too, in cells and meshes of their own, and each method has one cutoff for them and the slab. Atoms count as bonded within 1.22 times the sum of their covalent radii plus 0.1 Å, and hollows of different stacking aren't told apart.", "search": "The learned potential PET-MAD began 18 scans and 40 guesses with the bonds half made, and refined the lowest, which it also tried at 24 other places. Another learned potential climbed from 32 copies of the lowest tops. DFT tried 4 of the lowest paths, and a lower one may exist. Moves between sites and conformers are taken to be faster than the step. One calculator jumped between all these structures, which is the likely cause of any warning on its trajectory's energy.", "known_errors": ["Against 15 barriers of small molecules on Ru, Rh, Ir and NiAl, derived from measurements (three are those of functionals that match molecular beams, one of them RPBE), the mean absolute error was 0.41 eV (46% of the mean size) in rev-vdW-DF2, 0.50 (55%) in r²SCAN+rVV10, 0.35 (39%) in optB88-vdW and 0.16 (18%) in RPBE. On average rev-vdW-DF2 put the 7 from the gas 0.56 eV (77%) too low, the 5 splittings on the surface 0.29 eV (31%) too low and the 3 recombinations 0.28 eV (22%) too high. In rev-vdW-DF2, 29 differences between them of over 0.2 eV (0.87 on average) were 58% off, and 86% had the right sign. So rev-vdW-DF2 missed our pass mark (0.2 eV and 25%, with differences under 50% off and 85% right in sign). RPBE met it. Trends between faces are barely tested. No measured case had a halogen, a precursor or a large ligand, or was on Mo or a silicide.", "A random 162 steps were searched again on PET-MAD alone, about three times as hard and from another seed. In rev-vdW-DF2 its top was over 0.1 eV lower (about 14% of a typical barrier) in 24, and that much higher in 11. Only 10 of the lower ones were converged saddles that lead to the products, and those were at most 0.5 eV lower.", "As a test of the program alone, VASP made r²SCAN+rVV10 single points on the same structures for 1099 steps of smaller fragments without spin. Its barriers differed from our DFT code's by a mean 0.004 eV (0.6% of their mean size), and by at most 0.03."], "outcome": "The top is a saddle that was converged on DFT's forces, with a negative curvature along its mode. DFT relaxations from its two sides gave the structures before and after it. Those could stop at 0.05 eV/Å, so either may be a shelf and no true minimum.", "top_above_the_reactants_eV": {"rev-vdW-DF2": 1.16, "r²SCAN+rVV10": 1.15, "optB88-vdW": 1.18, "RPBE": 1.08, "range": "0.10 eV, 9% of their mean size (0.03 eV without RPBE)"}, "top_above_the_free_molecule_eV": {"rev-vdW-DF2": -1.53, "r²SCAN+rVV10": -1.66, "optB88-vdW": -1.59, "RPBE": -0.52, "range": "1.14 eV, 86% of their mean size (0.13 eV without RPBE)", "signs": "agree"}, "reaction_energy_eV": {"rev-vdW-DF2": -0.1, "r²SCAN+rVV10": -0.19, "optB88-vdW": -0.1, "RPBE": -0.05, "range": "0.14 eV, 127% of their mean size (0.09 eV without RPBE)", "signs": "agree"}, "rates": {"about": "By transition-state theory, at kT/h over the highest in free energy of the top and the two sides, with no tunnelling, diffusion or count of equivalent paths. Where two fragments meet, a constant is per site, and is to be multiplied by both coverages. The adsorbate's atoms vibrate harmonically on a rigid slab, with imaginary modes and those under 50 cm⁻¹ raised to that, which understates the entropy of what is loosely bound.", "°C": [200, 300, 400], "forward": {"rev-vdW-DF2_zero_point_change_to_the_top_eV": -0.14, "rev-vdW-DF2_prefactor_over_the_top_at_300_°C_per_s": "6.4e+13", "log10_rate_constant_per_s": {"rev-vdW-DF2": [2.8, 4.8, 6.2], "r²SCAN+rVV10": [2.9, 4.9, 6.3], "optB88-vdW": [2.6, 4.6, 6.1], "RPBE": [3.6, 5.5, 6.8], "range": [1.0, 0.9, 0.7], "range_without_RPBE": [0.3, 0.3, 0.2]}}, "backward": {"rev-vdW-DF2_zero_point_change_to_the_top_eV": 0.0, "rev-vdW-DF2_prefactor_over_the_top_at_300_°C_per_s": "1.2e+13", "log10_rate_constant_per_s": {"rev-vdW-DF2": [-0.4, 2.0, 3.7], "r²SCAN+rVV10": [-1.2, 1.3, 3.1], "optB88-vdW": [-0.6, 1.8, 3.5], "RPBE": [1.0, 3.1, 4.6], "range": [2.2, 1.8, 1.5], "range_without_RPBE": [0.8, 0.7, 0.6]}}, "from_the_gas": {"about": "Of an ideal gas that is trapped at every collision, and then either leaves or takes this step, on 15 sites a nm².", "collisions_per_site_and_s_at_10_Pa": [9900.0, 9000.0, 8300.0], "log10_chance_per_collision": {"rev-vdW-DF2": [0.0, 0.0, 0.0], "r²SCAN+rVV10": [0.0, 0.0, 0.0], "optB88-vdW": [0.0, 0.0, 0.0], "RPBE": [0.0, -0.1, -0.3], "range": [0.0, 0.1, 0.3], "range_without_RPBE": [0.0, 0.0, 0.0]}}}, "in_rev-vdW-DF2": {"apart": {"CpH*": "C to 1 Al (×4)", "(Cp)*": "C to 1 Al (×5)", "H*": "H to 1 Al"}, "along_the_path": {"before": {"eV_against_the_top_on_the_structures_mesh": -0.77, "parting_C7–H8_Å": 1.13, "bonded": "C to 1 Al (×4)"}, "top": {"eV_against_the_top_on_the_structures_mesh": 0.0, "parting_C7–H8_Å": 1.65, "bonded": "C to 1 Al (×2); H to 1 Al"}, "after": {"eV_against_the_top_on_the_structures_mesh": -0.37, "parting_C7–H8_Å": 2.73, "bonded": "C to 1 Al (×2); H to 1 Al"}}, "at_the_top": {"bonds_to_the_slab_Å": {"C1–Al(s)": [2.08], "H8–Al(s)": [1.67], "C10–Al(s)": [2.13]}, "own_bonds_Å": {"C1–C3": 1.46, "C3–C5": 1.38, "C5–C7": 1.43, "C1–C10": 1.53, "C7–C10": 1.46}, "bader_charge_e": -1.5, "bader_charges_e": {"C1": -0.53, "C3": -0.07, "C5": -0.04, "C7": -0.01, "C10": -0.5}, "work_function_eV": {"clean": 4.22, "with_it": 3.8}, "largest_move_of_a_slab_atom_Å": 0.14, "wavenumbers_cm-1": "658i 87 101 158 178 300 348 533 598 678 750 762 787 798 836 884 903 912 971 1031 1034 1086 1189 1206 1303 1360 1438 1555 2950 2970 3078 3086 3116", "structure_Å": "C1 0.00 0.00 2.06; H2 1.01 -0.21 2.45; C3 -0.71 1.10 2.70; H4 -0.29 2.09 2.86; C5 -1.98 0.72 3.09; H6 -2.73 1.37 3.55; C7 -2.19 -0.65 2.73; H8 -3.41 -0.45 1.64; H9 -2.92 -1.30 3.24; C10 -0.98 -1.18 2.11; H11 -0.60 -2.11 2.56; Al(s) 0.34 0.51 0.07; Al(s) -3.70 -0.26 0.00; Al(s) -1.25 -1.85 0.11"}}, "notes": ["No barrier was sought between the gas and its adsorbed state."], "run_times": ["a search for a fragment's poses with the learned potential PET-MAD (95 atoms): 397 s on 16 vCPUs (AMD EPYC).", "a search for a step's saddles with the learned potential PET-MAD (95 atoms): 1,339 s on 16 vCPUs (AMD EPYC).", "rev-vdW-DF2 search for a saddle and its ends in our DFT code, with the learned potential PET-MAD choosing the steps, 2 runs (95 atoms): 301 to 702 s each on 16 vCPUs (AMD EPYC).", "rev-vdW-DF2 relaxation of a slab in our DFT code (84 atoms): 53 s on 16 vCPUs (Intel Xeon).", "rev-vdW-DF2 single point on a slab in our DFT code, with a search for lower electronic states, 3 runs (84 to 95 atoms): 25 to 516 s each on 16 vCPUs (AMD EPYC, Intel Xeon).", "r²SCAN+rVV10 single point on a slab in our DFT code, with a search for lower electronic states, 2 runs (84 to 95 atoms): 148 to 214 s each on 16 vCPUs (AMD EPYC, Intel Xeon).", "optB88-vdW single point on a slab in our DFT code, with a search for lower electronic states, 2 runs (84 to 95 atoms): 37 s each on 16 vCPUs (AMD EPYC).", "RPBE single point on a slab in our DFT code, with a search for lower electronic states, 2 runs (84 to 95 atoms): 32 to 58 s each on 16 vCPUs (AMD EPYC, Intel Xeon).", "searches for saddles and their ends with a learned potential, and not DFT (95 atoms): 24 s on one shared H100.", "rev-vdW-DF2 force constants of an adsorbate by finite differences in our DFT code, 2 runs (95 atoms): 759 to 1,309 s each on 16 vCPUs (AMD EPYC, Intel Xeon)."]}